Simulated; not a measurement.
{"formula": "Rb2KCdF5", "space_group": "Immm", "property": "effective masses", "method": {"name": "r²SCAN without spin–orbit coupling or phonons, as the bare bands' conductivity masses, averaged over each edge's carriers at 300 K", "program": "The DFT code and BoltzTraP2 26.3.1", "known_error": "In our tests against HSE06 with spin–orbit coupling, r²SCAN's mean masses were 8% off for the electrons of 12 semiconductors and 13% off for the holes of nine, which were mostly too light."}, "notes": ["A carrier's mass is the harmonic mean over directions.", "The distance to the next band is the least at one k-point, among the states within 0.1 eV of the edge.", "Values are capped at 50 mₑ. A heavier mass is only rough, and the interpolation's noise can make it far too light.", "Coordinates of k are in the reciprocal axes of the conventional cell.", "The remaining notes are on the crystal's structure and ground state.", "The gap of a halide in r²SCAN is typically 25 to 35% too narrow, by our tests."], "values": {"electron_mass_mₑ": 0.53, "electron_masses_by_direction_mₑ": {"along a": 0.51, "along c": 0.54, "along b": 0.55}, "electron_density_of_states_mass_mₑ": 0.53, "effective_density_of_conduction_states_at_300_K_per_cm3": 9.7e+18, "conduction_bottom_at": "Γ", "distance_to_the_next_conduction_band_eV": 2.45, "hole_mass_mₑ": 1.9, "hole_masses_by_direction_mₑ": {"along a": 0.66, "along b": 17, "along c": "over 50"}, "hole_density_of_states_mass_mₑ": 6.7, "effective_density_of_valence_states_at_300_K_per_cm3": 4.4e+20, "valence_top_at": "zone-boundary point k = (0.5, 0.5, 0)", "distance_to_the_next_valence_band_eV": 0.11}, "structure": {"cell": {"a": 4.321, "b": 6.271, "c": 13.225}, "sites": [["Rb", "4i", 0, 0, 0.2885], ["K", "2b", 0, 0.5, 0.5], ["Cd", "2d", 0.5, 0, 0.5], ["F", "2c", 0.5, 0.5, 0], ["F", "8l", 0, 0.253, 0.1217]], "relaxed_in": "r²SCAN", "starting_structure": "a calculated one from the Alexandria database"}, "ground_state": {"method": "r²SCAN", "program": "dft", "energy_above_hull_meV_per_atom": 55, "magnetic_order": "none"}, "notes_on_the_results": {"notes": ["Holes, whose edge lies at the zone-boundary point k = (0.5, 0.5, 0): 0.66 mₑ along a, 17.4 along b and 1200 along c, with a harmonic mean of 1.90. Their density-of-states mass, with all bands and valleys, is 6.72 mₑ. At the edge's own wavevector, the next band lies 0.33 eV lower. Among the states within 0.1 eV of the edge, that vertical distance falls to about 0.11 eV."]}, "run_times": {"this_property": ["r²SCAN single point with band energies, 2 runs (9 atoms, 48 k-points): 8 s (bands at 1 k-point) and 16 s (bands at 65 k-points) on 4 vCPUs (Intel Xeon).", "r²SCAN single point with band energies, 4 runs (9 atoms, 48 k-points): from 8 s (bands at 320 k-points) to 15 s (bands at 257 k-points) on 16 vCPUs (Intel Xeon), summing to 47 s.", "BoltzTraP2, band interpolation and Boltzmann transport (9 atoms, 3 bands, 517 irreducible k-points): 3 s on 4 vCPUs (AMD EPYC).", "Together these used 14 vCPU-minutes."]}}